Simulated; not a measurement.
{"formula": "BeSiN2", "space_group": "Pna2_1", "property": "relaxed structure and ground state", "method": {"name": "MS2", "program": "VASP 6.6.1", "in_general": "The crystal is relaxed with density functional theory in VASP, a plane-wave PAW code, using MS2, a meta-GGA functional, with spin. DFT starts from a learned potential's guess (PET-MAD or PET-OMat) where that lies near the starting structure, and from the starting structure too where the guess goes far. A few collinear magnetic orders are tried wherever a moment survives, and the relaxation keeps the starting symmetry unless such an order lowers it. All this is at 0 K, for perfectly ordered crystals, without zero-point energy, spin–orbit coupling, a Hubbard U or long-range dispersion forces. VASP gives the energies, forces and stresses, and our own optimiser moves the atoms and the cell, with the stress corrected for the finite cutoff. In our tests, runs on one structure settled in states up to 0.17 eV per atom apart, and volumes were up to 8% too small."}, "structure": {"cell": {"a": 4.961, "b": 5.729, "c": 4.667}, "sites": [["Be", "4a", 0.0831, 0.1252, 0], ["Si", "4a", 0.0854, 0.6251, -0.0006], ["N", "4a", 0.084, 0.1275, 0.3785], ["N", "4a", 0.0794, 0.6227, 0.3743]], "relaxed_in": "MS2", "starting_structure": "a measured one from the Crystallography Open Database", "before_relaxation": {"space_group": "Pna2_1", "cell": {"a": 4.977, "b": 5.747, "c": 4.674}, "sites": [["Be", "4a", 0.083, 0.125, 0], ["Si", "4a", 0.083, 0.625, 0], ["N", "4a", 0.083, 0.125, 0.376], ["N", "4a", 0.083, 0.625, 0.376]]}}, "values": {"volume_Å3_per_atom": 8.29, "density_g_per_cm3": 3.26, "formation_energy_eV_per_atom": -1.295, "band_gap_eV": 5.56, "least_direct_gap_eV": 5.71, "magnetic_order": "none"}, "measured": ["Measured at an unlisted temperature: a = 4.977 Å, b = 5.747 Å and c = 4.674 Å (Eckerlin, Zeitschrift für anorganische und allgemeine Chemie 353, 225, 1967; COD 1535904). The relaxed volume is 0.8% smaller. In the measured cell, the relaxed fractional coordinates put every atom within 0.03 Å of its measured place."], "notes_on_the_results": {"notes": ["Relaxed BeSiN₂: space group Pna2_1, 16 atoms in the primitive cell, 8.29 Å³ per atom, 3.26 g/cm³", "Neighbours: Be has 4 N (2 at 1.76 and 2 at 1.77 Å) [BeN₄ tetrahedron]. Si has 4 N (1 at 1.73, 2 at 1.74 and 1 at 1.75 Å) [SiN₄ tetrahedron]. N1 has 2 Si at 1.73 and 1.74 Å and 2 Be at 1.76 and 1.77 Å. N2 has 2 Si at 1.74 and 1.75 Å and 2 Be at 1.76 and 1.77 Å. The shortest Be–Si distance is 2.85 Å, Be–Be 2.86 Å and Si–Si 2.86 Å.", "Formation energy: −1.295 eV per atom, from hcp Be (space group P6_3/mmc), Si (space group Fd-3m) and N₂ molecules.", "Magnetism: no moments survive from a start with parallel spins.", "Band gap (MS2): 5.56 eV, indirect, from Γ to a point near k = (0, 0.35, 0). The least direct gap is 5.71 eV, at a point near k = (0, 0.28, 0). Here k is in the reciprocal axes of the conventional cell."]}, "run_times": {"this_calculation": ["VASP, MS2 single point, 2 runs (16 atoms): 86 s (36 k-points, spin-polarised, light settings) and 90 s (150 k-points) on 4 vCPUs (AMD EPYC).", "The learned potential PET-OMat, finite-difference Hessian to precondition DFT's relaxation (16 atoms): 13 s on 4 vCPUs (Intel Xeon).", "VASP, MS2 relaxation (16 atoms, 36 k-points, 3 steps): 1.7 min on 4 vCPUs (AMD EPYC).", "VASP, MS2 single point with band energies (16 atoms, 72 k-points, bands at 133 k-points): 6.1 min on 4 vCPUs (AMD EPYC).", "Together these used 44 vCPU-minutes."]}}